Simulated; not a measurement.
{"formula": "TiC5H5Cl3", "space_group": "P2_1/m", "property": "refractive index and optical absorption", "method": {"name": "r²SCAN+rVV10 by independent particles, moved to HSE06's gap, without excitons, local fields, phonons or spin–orbit coupling", "program": "dft", "known_error": "In our tests on three crystals of molecules or rare-gas atoms the refractive index was 6 to 9% too high, partly because their relaxed cells are denser than the measured ones."}, "notes": ["The onsets rest on HSE06's gap, which is too narrow in such crystals, and leave out excitons, which lower a real edge and so take back much of that error, or reverse it. In our two tests, that gap lay 0.3 and 0.4 eV above the measured edge of absorption.", "Coordinates of k are in the reciprocal axes of the conventional cell.", "The remaining notes are on the crystal's structure and ground state.", "In a crystal of molecules, the gap in r²SCAN+rVV10 was typically 35 to 45% narrower than by G₀W₀ in our tests."], "structure": {"cell": {"a": 6.52, "b": 10.371, "c": 6.459, "beta": 117.09}, "sites": [["Ti", "2e", 0.02, 0.25, 0.1491], ["C", "2e", 0.6342, 0.25, 0.8658], ["C", "4f", 0.277, 0.682, 0.7655], ["C", "4f", 0.3305, 0.6398, 0.9932], ["H", "2e", 0.594, 0.25, 0.6844], ["H", "4f", 0.2328, 0.6207, 0.6162], ["H", "4f", 0.3339, 0.5408, 0.0471], ["Cl", "2e", 0.0998, 0.25, 0.8481], ["Cl", "4f", 0.222, 0.0817, 0.3607]], "relaxed_in": "r²SCAN+rVV10", "starting_structure": "a measured one from the Crystallography Open Database"}, "values": {"refractive_index_at_long_wavelengths": 1.86, "electronic_permittivity": 3.47, "refractive_index_at_589_nm": 1.92, "refractive_index_at_589_nm_by_polarisation": {"at 41° from c": 1.92, "along b": 1.92, "at 13° from a": 1.94}, "birefringence_at_long_wavelengths": 0.016, "birefringence_at_589_nm": 0.022, "abbe_number": 18, "onset_of_direct_absorption_at_1_per_μm_eV": 3.78, "onset_above_band_gap_eV": 0.01, "onset_of_direct_absorption_at_10_per_μm_eV": 3.9, "direct_absorption_at_589_nm_per_μm": 0, "efficiency_of_an_ideal_solar_cell_0.5_μm_thick_by_direct_absorption_percent": 0.3}, "ground_state": {"method": "r²SCAN+rVV10", "program": "dft", "energy_above_hull_meV_per_atom": 108, "magnetic_order": "none"}, "notes_on_the_results": {"notes": ["Every transition is moved up by 0.98 eV, which makes the least direct gap 3.78 eV, as in HSE06. That is also its band gap, to within 0.02 eV.", "The transition across r²SCAN+rVV10's least direct gap, at a point near k = (0, 0.37, 0.5), is weak: its Kane energy 2|p|²/m is 0.09 eV, as a mean over polarisations. Several states lie at each end, and the Kane energy is summed over those at one end. The first transition at that point whose mean Kane energy is 1 eV or more lies 1.80 eV higher.", "The polarisations' onsets lie close together: their spread, from where one reaches 1 per μm to where all do, is 0.05 eV.", "Up to 11 eV, the mean ε₂, smoothed by 0.1 eV, has 5 peaks, of which the lowest in energy and the most prominent are 2.5 at 4.1 eV, 7.9 at 5.7 eV, 6.9 at 7.9 eV and 1.9 at 9.5 eV.", "The remaining notes are on the crystal's structure and ground state.", "Its volume ends 6% smaller than in the measured structure from which it began. The calculation leaves out thermal and zero-point expansion."]}, "run_times": {"this_property": ["HSE06 single point with band energies (28 atoms, 24 k-points, bands at 6 k-points): 17 s on 16 vCPUs (AMD EPYC).", "r²SCAN+rVV10 single point with independent-particle optics (28 atoms, 48 k-points, 152 bands, k·p interpolation between the k-points): 27 s on 16 vCPUs (AMD EPYC).", "r²SCAN+rVV10 single point with independent-particle optics (28 atoms, 48 k-points, 1 k-point for the optics, 54 empty bands): 15 s on 16 vCPUs (AMD EPYC).", "Together these used 16 vCPU-minutes."]}}